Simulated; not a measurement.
{"formula": "Hf2NiN", "space_group": "Cmcm", "property": "optical response and colour of a metal", "method": {"name": "r²SCAN", "program": "dft", "known_error": "In our tests on 21 metals, its reflectance near 633 nm missed the measured one by 4 percentage points in the median, but by 19 to 28 in copper, TiN and AuAl₂, and in an earlier test by 38 in VN."}, "notes": ["The spectrum is that of independent particles, without local fields or spin–orbit coupling. The free electrons' damping isn't calculated, but taken as 0.1 eV. The transitions between bands are smeared by 0.1 eV, and their lifetimes, which would smooth peaks and dips, are left out.", "A reflectance is a flat surface's at normal incidence, and the colour is that of its mirror reflection in daylight. They and ε are means over polarisations. The film is free-standing and has that mean ε, and the sunlight is AM1.5G. The sphere is far smaller than the wavelength, and a value for a range is a mean over photon energy.", "The lowest plasmon is taken as the first energy at which ε₁ rises through zero with an ε₂ under 2, or under 5 if that zero is sharp. The strongest peak of energy loss can lie far higher. Over 8 eV ε₁ often grazes zero, so the plasmon can be many eV wide, and another zero could have counted. Its energy hasn't been tested against measurement."], "values": {"unscreened_plasma_energy_of_free_electrons_eV": 3.98, "least_unscreened_plasma_energy_over_polarisations_eV": 3.51, "polarisation_of_plasmon_and_onset": "along a", "lowest_plasmon_eV": 16.36, "interband_onset_eV": null, "reflectance_percent": {"450 nm": 45, "550 nm": 45, "633 nm": 47, "650 nm": 49}, "permittivity_at_633_nm": {"ε1": 1.4, "ε2": 14}, "interband_ε2": {"0.5 eV": 40, "0.75 eV": 38, "1 eV": 30, "1.25 eV": 24, "1.5 eV": 20, "2 eV": 14, "3 eV": 12, "5 eV": 9.1}, "colour_CIELAB": {"L*": 73, "a*": 1, "b*": 0, "C*": 1}, "sunlight_absorbed_by_an_opaque_piece_percent": 47, "daylight_through_a_10_nm_film_percent": 31, "width_of_hyperbolic_range_eV": 0.0, "absorption_of_a_small_sphere_in_water_um2_per_um3": {"400 to 700 nm": 16, "700 to 1350 nm": 6.3}, "mean_interband_ε2_from_800_to_2500_nm": 30}, "structure": {"cell": {"a": 3.186, "b": 15.847, "c": 4.419}, "sites": [["Hf", "4c", 0, 0.0895, 0.25], ["Hf", "4c", 0, 0.2959, 0.25], ["Ni", "4c", 0, 0.4601, 0.25], ["N", "4c", 0, 0.6976, 0.25]], "relaxed_in": "r²SCAN", "starting_structure": "a calculated one, made by putting other elements into a structure from the Materials Project or the Crystallography Open Database and relaxing it with the learned potential PET-OMat"}, "ground_state": {"method": "r²SCAN", "program": "dft", "energy_above_hull_meV_per_atom": 91, "magnetic_order": "none"}, "notes_on_the_results": {"notes": ["The free electrons' plasma energy is 3.98 eV (4.4 along a, 4.0 along b and 3.5 along c). The plasmon is given for light polarised along a, where the crystal conducts best. That polarisation's ε₁ first rises through zero at 2.10 eV, but with an ε₂ of 12 that is too damped to count as a plasmon. The lowest zero that is sharp, or has little loss, is the plasmon at 16.36 eV.", "For light polarised along a, the ε₂ of the transitions between bands is already over 1 at 0.3 eV, the lowest energy that is looked at, so no onset is given. A clear window, in which it stays under 1 just above the plasmon, is looked for only where the plasmon lies under 5 eV.", "At 633 nm, by axis, ε is −2.4 + 12i along a, 3.9 + 18i along b and 2.7 + 12i along c. Depending on the polarisation, it reflects 50% along a, 49% along b and 42% along c, a contrast of 8 points.", "The absorption of a small sphere of it in water has no strong, clear peak between 0.5 and 5 eV, but rises to 45 μm² per μm³ by 5 eV. The sphere's plasmon needs ε₁ near −3.5 and a small ε₂.", "From 5.07 eV to 6.12 eV, ε₁ is negative for one polarisation and positive for another, and that is the widest of several such stretches. But to count as hyperbolic it has to be larger in size than ε₂ in both, and no such range is 0.05 eV wide. Within that stretch it comes nearest at 5.23 eV, where ε is −0.22 + 10i along a, −1.5 + 8.8i along b and 1.6 + 9.0i along c."]}, "run_times": {"this_property": ["r²SCAN single point with independent-particle optics (8 atoms, 560 k-points, 280-point k-mesh for the optics, 142 bands, k·p interpolation between the k-points): 3.7 min on 4 vCPUs (Intel Xeon)."]}}